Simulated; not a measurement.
{"formula": "ScGa7N8", "space_group": "Cm", "property": "surface energy and band edges", "of": {"face": "(2 0 -1)", "terminations": ["N (out of 4 N), with ScGa3 at 1.97 Å beneath it as cut", "3 N (out of 4 N), with 4 Ga at 0.61 Å beneath it as cut"]}, "method": {"name": "r²SCAN on a slab", "program": "dft"}, "notes": ["The cut shares one plane's atoms unevenly between the two sides, and a face that ends in a whole plane can have very different values.", "The cut breaks 13.9 Ga–N (1.96 to 1.99 Å) and 2.8 Sc–N (2.07 Å) bonds per nm², for the two new faces together.", "The slab's two sides differ, so its energy and stress are their means, and any pair of numbers is in the order of the terminations.", "The slab is bare and stoichiometric. A learned potential (PET-OMat) chose its cut.", "The remaining notes are on the crystal's structure and ground state.", "The gap in r²SCAN is typically 20 to 30% too narrow, by our tests."], "caution": "Some of these results are doubtful; see the notes after them.", "structure": {"cell": {"a": 10.434, "b": 6.445, "c": 7.64, "beta": 133}, "sites": [["Sc", "2a", 0, 0, 0], ["Ga", "2a", 0.0884, 0, 0.6671], ["Ga", "2a", 0.504, 0, 0.0043], ["Ga", "2a", 0.5812, 0, 0.6645], ["Ga", "4b", 0.2518, 0.2526, 0.5012], ["Ga", "4b", 0.338, 0.248, 0.1709], ["N", "2a", 0.1984, 0, 0.9997], ["N", "2a", 0.2771, 0, 0.6679], ["N", "2a", 0.6937, 0, 0.0023], ["N", "2a", 0.7623, 0, 0.6538], ["N", "4b", 0.027, 0.2599, 0.1763], ["N", "4b", 0.4406, 0.2518, 0.5021]], "relaxed_in": "r²SCAN", "starting_structure": "an ordered model of a disordered alloy, made by putting other elements into a structure from the Materials Project or the Crystallography Open Database and relaxing it with the learned potential PET-OMat", "slab": {"atoms": 48, "thickness_A": 15.7, "surface_cell": {"a": 6.45, "b": 6.45, "gamma": 120.0}}}, "values": {"mean_surface_energy_J_per_m2": null, "ionisation_energy_eV": null, "electron_affinity_eV": null}, "ground_state": {"method": "r²SCAN", "program": "dft", "energy_above_hull_meV_per_atom": 71, "magnetic_order": "none"}, "notes_on_the_results": {"notes": ["As cut, the slab has an electric field inside, from a polar cut or from charge that passes between its sides, and it wasn't relaxed. Another termination of this face needn't have one. Such a field tilts a slab's levels, and makes its energy depend on its thickness. So its figures are unreliable, and none is given as a value."], "on_the_method": {"known_error": "None applies, since it gives no value."}}, "run_times": {"this_property": ["The learned potential PET-OMat, first guess at the structure, which DFT may not use (16 atoms): 9 s on 4 vCPUs (AMD EPYC).", "The learned potential PET-OMat, screening and relaxations of candidate slabs, 4 runs (at most 128 atoms): from 50 s (1 face) to 6.5 min (14 faces) on 16 vCPUs, summing to 11 min.", "r²SCAN single point, 21 runs: from 12 s (48 atoms, 16 k-points, cell with vacuum) to 6.2 min (80 atoms, 81 k-points, cell with vacuum) on 16 vCPUs (AMD EPYC), summing to 31 min.", "r²SCAN single point, 8 runs: from 9 s (16 atoms, 80 k-points) to 30 s (32 atoms, 16 k-points, cell with vacuum) on 4 vCPUs (AMD EPYC), summing to 2.4 min.", "r²SCAN relaxation in a fixed cell, 9 runs (cell with vacuum): from 13 s (32 atoms, 9 k-points, 4 steps) to 3.0 min (80 atoms, 36 k-points, 5 steps) on 16 vCPUs (AMD EPYC), summing to 7.5 min.", "r²SCAN single point with band energies, 3 runs (cell with vacuum): from 28 s (48 atoms, 16 k-points, bands at 13 k-points) to 1.8 min (96 atoms, 8 k-points, bands at 17 k-points) on 16 vCPUs (AMD EPYC), summing to 2.7 min.", "r²SCAN single point with band energies (16 atoms, 45 k-points, bands at 1 k-point): 9 s on 4 vCPUs (AMD EPYC).", "HSE06 single point (16 atoms, 45 k-points): 13 s on 16 vCPUs (AMD EPYC).", "HSE06 single point, 4 runs (cell with vacuum): from 96 s (32 atoms, 4 k-points) to 44 min (48 atoms, 16 k-points) on 16 vCPUs (AMD EPYC), summing to 66 min.", "Together these used 32 vCPU-hours.", "These runs were for 7 cuts of its faces together."]}}